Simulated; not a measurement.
{"series": "On amorphous HfOF₂, one Hf atom takes 2 of an anionic ligand in exchange for the surface's halide", "what_changes": "the ligand", "about": "These values are gathered from the members' own records, and the series may have further members that aren't given here. A pair of members is compared in the methods that have both. The methods disagree on it if two put it in opposite orders, each by more than any stated margin, and it's otherwise too close to tell if one is within that margin. Signs are counted likewise. A percentage is null where the mean size is within the margin. Agreement between methods doesn't show that they're right.", "quantities": [{"quantity": "the energy to take up the last ligand from its acid, in eV", "methods_and_checks": ["A model of a step in thermal atomic layer etching. Materials and reagents are varied systematically, so this pair needn't be a known or workable etch. Each value is the energy of its equation's right side less the left, so a large positive one is a very unfavourable step. What isn't in square brackets is a gas. Each gas is the one written molecule, though some would condense or form dimers, as those of Al and Ga do strongly. Plane-wave PAW DFT, with no zero-point terms. Learned potentials proposed the structures, r²SCAN+rVV10 converged them, and any other method is a single point on those. RPBE has no dispersion term, so can put a state that dispersion binds, as it does a large adsorbed molecule, far too high. This sort missed our check against the temperatures at which chlorosilanes and TiCl₄ begin to etch fluoride powders, which tests only an order. Over 17 cases, the energy of an atom's whole removal from one flat face in r²SCAN+rVV10 put 28 of 38 like pairs (74%) in the measured order, where the mark was 75% and chance gives 50%. Those cases rest on seven slabs, and no other ligand or sort of surface was tested. With two or more ligands on the atom, one search alone can miss a far lower form. "], "members": [{"member": "Br", "note": "[Hf with 1 Br] + HBr → [Hf with 2 Br] + HF. It starts from a rebuilt surface, 0.24 eV below the prepared one in r²SCAN+rVV10, in which the Hf atom has moved 2.1 Å and has 6 F and 1 O as neighbours. With 2 Br, 1 of the surface's own F has gone to a new site, and that state's energy includes this, on which the methods can differ much. Its own record lists a doubt.", "r²SCAN+rVV10": 0.35, "HSE06-D3(BJ)": 0.06, "rev-vdW-DF2": 0.24, "ωB97M-V": 0.33}, {"member": "CH₃", "note": "[Hf with 1 CH₃] + CH₄ → [Hf with 2 CH₃] + HF. It starts from a rebuilt surface, 0.24 eV below the prepared one in r²SCAN+rVV10, in which the Hf atom has moved 2.1 Å and has 6 F and 1 O as neighbours. With 2 CH₃, a form with a ligand on a neighbouring atom may lie lower. With 2 CH₃, 1 of the surface's own F has gone to a new site, and that state's energy includes this, on which the methods can differ much. Its own record lists a doubt.", "r²SCAN+rVV10": 2.5, "HSE06-D3(BJ)": 2.29, "rev-vdW-DF2": 2.37, "ωB97M-V": 2.46}, {"member": "Cl", "note": "[Hf with 1 Cl] + HCl → [Hf with 2 Cl] + HF. It starts from a rebuilt surface, 0.24 eV below the prepared one in r²SCAN+rVV10, in which the Hf atom has moved 2.1 Å and has 6 F and 1 O as neighbours. With 2 Cl, 1 of the surface's own F has gone to a new site, and that state's energy includes this, on which the methods can differ much. Its own record lists a doubt.", "r²SCAN+rVV10": 0.37, "rev-vdW-DF2": 0.25, "ωB97M-V": 0.37}, {"member": "C₂H₅", "note": "[Hf with 1 C₂H₅] + C₂H₆ → [Hf with 2 C₂H₅] + HF. It starts from a rebuilt surface, 0.24 eV below the prepared one in r²SCAN+rVV10, in which the Hf atom has moved 2.1 Å and has 6 F and 1 O as neighbours. With 1 C₂H₅, 1 of the surface's own F has gone to a new site, and that state's energy includes this, on which the methods can differ much. With 2 C₂H₅, a form with a ligand on a neighbouring atom may lie lower. With 2 C₂H₅, 1 of the surface's own F has gone to a new site, and that state's energy includes this, on which the methods can differ much. Its own record lists a doubt.", "r²SCAN+rVV10": 2.48, "HSE06-D3(BJ)": 2.31, "rev-vdW-DF2": 2.4, "ωB97M-V": 2.37}, {"member": "H", "note": "[Hf with 1 H] + H₂ → [Hf with 2 H] + HF. It starts from a rebuilt surface, 0.24 eV below the prepared one in r²SCAN+rVV10, in which the Hf atom has moved 2.1 Å and has 6 F and 1 O as neighbours. With 2 H, a form with a ligand on a neighbouring atom may lie lower. With 2 H, 1 H lies under the surface, and no way there was calculated. So that state's energy isn't that of binding on top. Its own record lists a doubt.", "r²SCAN+rVV10": 2.02, "HSE06-D3(BJ)": 1.74, "rev-vdW-DF2": 1.89, "RPBE": 1.64, "ωB97M-V": 1.92}, {"member": "HCOO", "note": "[Hf with 1 HCOO] + HCOOH → [Hf with 2 HCOO] + HF. It starts from a rebuilt surface, 0.24 eV below the prepared one in r²SCAN+rVV10, in which the Hf atom has moved 2.1 Å and has 6 F and 1 O as neighbours. With 1 HCOO, a ligand is mainly bonded to a neighbouring Hf atom. Its own record lists a doubt.", "r²SCAN+rVV10": -0.23, "HSE06-D3(BJ)": -0.28, "rev-vdW-DF2": -0.18, "ωB97M-V": -0.25}, {"member": "I", "note": "[Hf with 1 I] + HI → [Hf with 2 I] + HF. It starts from a rebuilt surface, 0.24 eV below the prepared one in r²SCAN+rVV10, in which the Hf atom has moved 2.1 Å and has 6 F and 1 O as neighbours. With 2 I, 1 of the surface's own F has gone to a new site, and that state's energy includes this, on which the methods can differ much. Its own record lists a doubt.", "r²SCAN+rVV10": 0.44, "HSE06-D3(BJ)": 0.07, "rev-vdW-DF2": 0.34, "ωB97M-V": 0.41}, {"member": "NMe₂", "note": "[Hf with 1 NMe₂] + HNMe₂ → [Hf with 2 NMe₂] + HF. It starts from a rebuilt surface, 0.24 eV below the prepared one in r²SCAN+rVV10, in which the Hf atom has moved 2.1 Å and has 6 F and 1 O as neighbours. With 1 NMe₂, 1 of the surface's own F has gone to a new site, and that state's energy includes this, on which the methods can differ much. With 2 NMe₂, 1 of the surface's own F has gone to a new site, and that state's energy includes this, on which the methods can differ much. NMe₂ is dimethylamide. Its own record lists a doubt.", "r²SCAN+rVV10": 0.74, "HSE06-D3(BJ)": 0.68, "RPBE": 1.56, "ωB97M-V": 0.68}, {"member": "acac", "note": "[Hf with 1 acac] + Hacac → [Hf with 2 acac] + HF. It starts from a rebuilt surface, 0.24 eV below the prepared one in r²SCAN+rVV10, in which the Hf atom has moved 2.1 Å and has 6 F and 1 O as neighbours. With 1 acac, 1 of the surface's own F has gone to a new site, and that state's energy includes this, on which the methods can differ much. With 2 acac, 1 of the surface's own F has gone to a new site, and that state's energy includes this, on which the methods can differ much. acac is acetylacetonate. Its own record lists a doubt.", "r²SCAN+rVV10": -0.42, "HSE06-D3(BJ)": -0.51, "rev-vdW-DF2": -0.33, "ωB97M-V": -0.55}, {"member": "hfac", "note": "[Hf with 1 hfac] + Hhfac → [Hf with 2 hfac] + HF. It starts from a rebuilt surface, 0.24 eV below the prepared one in r²SCAN+rVV10, in which the Hf atom has moved 2.1 Å and has 6 F and 1 O as neighbours. With 1 hfac, 1 of the surface's own F has gone to a new site, and that state's energy includes this, on which the methods can differ much. With 2 hfac, 1 of the surface's own F has gone to a new site, and that state's energy includes this, on which the methods can differ much. hfac is hexafluoroacetylacetonate. Its own record lists a doubt.", "r²SCAN+rVV10": -0.46, "HSE06-D3(BJ)": -0.37, "rev-vdW-DF2": -0.26, "ωB97M-V": -0.55}]}, {"quantity": "the energy for the atom to leave with its ligands, in eV", "methods_and_checks": ["A model of a step in thermal atomic layer etching. Materials and reagents are varied systematically, so this pair needn't be a known or workable etch. Each value is the energy of its equation's right side less the left, so a large positive one is a very unfavourable step. What isn't in square brackets is a gas. Each gas is the one written molecule, though some would condense or form dimers, as those of Al and Ga do strongly. Plane-wave PAW DFT, with no zero-point terms. Learned potentials proposed the structures, r²SCAN+rVV10 converged them, and any other method is a single point on those. RPBE has no dispersion term, so can put a state that dispersion binds, as it does a large adsorbed molecule, far too high. This sort missed our check against the temperatures at which chlorosilanes and TiCl₄ begin to etch fluoride powders, which tests only an order. Over 17 cases, the energy of an atom's whole removal from one flat face in r²SCAN+rVV10 put 28 of 38 like pairs (74%) in the measured order, where the mark was 75% and chance gives 50%. Those cases rest on seven slabs, and no other ligand or sort of surface was tested. With two or more ligands on the atom, one search alone can miss a far lower form. "], "members": [{"member": "Br", "note": "[Hf with 2 Br] → [vacancy] + HfF₂Br₂. It starts from a rebuilt surface, 0.24 eV below the prepared one in r²SCAN+rVV10, in which the Hf atom has moved 2.1 Å and has 6 F and 1 O as neighbours. With 2 Br, 1 of the surface's own F has gone to a new site, and that state's energy includes this, on which the methods can differ much. Its own record lists a doubt.", "r²SCAN+rVV10": 2.95, "HSE06-D3(BJ)": 2.68, "rev-vdW-DF2": 2.17, "RPBE": 0.18, "ωB97M-V": 3.08}, {"member": "CH₃", "note": "[Hf with 2 CH₃] → [vacancy] + HfF₂(CH₃)₂. It starts from a rebuilt surface, 0.24 eV below the prepared one in r²SCAN+rVV10, in which the Hf atom has moved 2.1 Å and has 6 F and 1 O as neighbours. With 2 CH₃, a form with a ligand on a neighbouring atom may lie lower. With 2 CH₃, 1 of the surface's own F has gone to a new site, and that state's energy includes this, on which the methods can differ much. Its own record lists a doubt.", "r²SCAN+rVV10": 2.96, "HSE06-D3(BJ)": 2.52, "rev-vdW-DF2": 2.08, "RPBE": -0.2, "ωB97M-V": 3.03}, {"member": "Cl", "note": "[Hf with 2 Cl] → [vacancy] + HfF₂Cl₂. It starts from a rebuilt surface, 0.24 eV below the prepared one in r²SCAN+rVV10, in which the Hf atom has moved 2.1 Å and has 6 F and 1 O as neighbours. With 2 Cl, 1 of the surface's own F has gone to a new site, and that state's energy includes this, on which the methods can differ much. Its own record lists a doubt.", "r²SCAN+rVV10": 2.94, "HSE06-D3(BJ)": 2.6, "rev-vdW-DF2": 2.15, "RPBE": 0.21, "ωB97M-V": 3.05}, {"member": "C₂H₅", "note": "[Hf with 2 C₂H₅] → [vacancy] + HfF₂(C₂H₅)₂. It starts from a rebuilt surface, 0.24 eV below the prepared one in r²SCAN+rVV10, in which the Hf atom has moved 2.1 Å and has 6 F and 1 O as neighbours. With 2 C₂H₅, a form with a ligand on a neighbouring atom may lie lower. With 2 C₂H₅, 1 of the surface's own F has gone to a new site, and that state's energy includes this, on which the methods can differ much. Its own record lists a doubt.", "r²SCAN+rVV10": 3.21, "HSE06-D3(BJ)": 2.77, "rev-vdW-DF2": 2.31, "RPBE": -0.16, "ωB97M-V": 3.31}, {"member": "H", "note": "[Hf with 2 H] → [vacancy] + HfH₂F₂. It starts from a rebuilt surface, 0.24 eV below the prepared one in r²SCAN+rVV10, in which the Hf atom has moved 2.1 Å and has 6 F and 1 O as neighbours. With 2 H, a form with a ligand on a neighbouring atom may lie lower. With 2 H, 1 H lies under the surface, and no way there was calculated. So that state's energy isn't that of binding on top. Its own record lists a doubt.", "r²SCAN+rVV10": 3.67, "HSE06-D3(BJ)": 3.32, "rev-vdW-DF2": 2.93, "RPBE": 1.21, "ωB97M-V": 3.65}, {"member": "HCOO", "note": "[Hf with 2 HCOO] → [vacancy] + HfF₂(HCOO)₂. It starts from a rebuilt surface, 0.24 eV below the prepared one in r²SCAN+rVV10, in which the Hf atom has moved 2.1 Å and has 6 F and 1 O as neighbours. Its own record lists a doubt.", "r²SCAN+rVV10": 4.14, "HSE06-D3(BJ)": 3.7, "rev-vdW-DF2": 3.23, "ωB97M-V": 4.25}, {"member": "I", "note": "[Hf with 2 I] → [vacancy] + HfF₂I₂. It starts from a rebuilt surface, 0.24 eV below the prepared one in r²SCAN+rVV10, in which the Hf atom has moved 2.1 Å and has 6 F and 1 O as neighbours. With 2 I, 1 of the surface's own F has gone to a new site, and that state's energy includes this, on which the methods can differ much. Its own record lists a doubt.", "r²SCAN+rVV10": 2.98, "HSE06-D3(BJ)": 2.8, "rev-vdW-DF2": 2.2, "RPBE": 0.13, "ωB97M-V": 3.15}, {"member": "NMe₂", "note": "[Hf with 2 NMe₂] → [vacancy] + HfF₂(NMe₂)₂. It starts from a rebuilt surface, 0.24 eV below the prepared one in r²SCAN+rVV10, in which the Hf atom has moved 2.1 Å and has 6 F and 1 O as neighbours. With 2 NMe₂, 1 of the surface's own F has gone to a new site, and that state's energy includes this, on which the methods can differ much. Its own record lists a doubt.", "r²SCAN+rVV10": 4.17, "HSE06-D3(BJ)": 3.73, "rev-vdW-DF2": 3.21, "RPBE": 0.2, "ωB97M-V": 4.36}, {"member": "acac", "note": "[Hf with 2 acac] → [vacancy] + HfF₂(acac)₂. It starts from a rebuilt surface, 0.24 eV below the prepared one in r²SCAN+rVV10, in which the Hf atom has moved 2.1 Å and has 6 F and 1 O as neighbours. With 2 acac, 1 of the surface's own F has gone to a new site, and that state's energy includes this, on which the methods can differ much. Its own record lists a doubt.", "r²SCAN+rVV10": 3.99, "HSE06-D3(BJ)": 3.61, "rev-vdW-DF2": 3.02, "RPBE": -0.08, "ωB97M-V": 4.18}, {"member": "hfac", "note": "[Hf with 2 hfac] → [vacancy] + HfF₂(hfac)₂. It starts from a rebuilt surface, 0.24 eV below the prepared one in r²SCAN+rVV10, in which the Hf atom has moved 2.1 Å and has 6 F and 1 O as neighbours. With 2 hfac, 1 of the surface's own F has gone to a new site, and that state's energy includes this, on which the methods can differ much. Its own record lists a doubt.", "r²SCAN+rVV10": 3.54, "HSE06-D3(BJ)": 3.02, "rev-vdW-DF2": 2.54, "RPBE": -0.27, "ωB97M-V": 3.65}]}, {"quantity": "the energy of the whole removal from this site, in eV", "methods_and_checks": ["A model of a step in thermal atomic layer etching. Materials and reagents are varied systematically, so this pair needn't be a known or workable etch. Each value is the energy of its equation's right side less the left, so a large positive one is a very unfavourable step. What isn't in square brackets is a gas. Each gas is the one written molecule, though some would condense or form dimers, as those of Al and Ga do strongly. Plane-wave PAW DFT, with no zero-point terms. Learned potentials proposed the structures, r²SCAN+rVV10 converged them, and any other method is a single point on those. RPBE has no dispersion term, so can put a state that dispersion binds, as it does a large adsorbed molecule, far too high. This sort missed our check against the temperatures at which chlorosilanes and TiCl₄ begin to etch fluoride powders, which tests only an order. Over 17 cases, the energy of an atom's whole removal from one flat face in r²SCAN+rVV10 put 28 of 38 like pairs (74%) in the measured order, where the mark was 75% and chance gives 50%. Those cases rest on seven slabs, and no other ligand or sort of surface was tested. With two or more ligands on the atom, one search alone can miss a far lower form. "], "members": [{"member": "Br", "note": "[surface] + 2 HBr → [vacancy] + HfF₂Br₂ + 2 HF. It starts from a rebuilt surface, 0.24 eV below the prepared one in r²SCAN+rVV10, in which the Hf atom has moved 2.1 Å and has 6 F and 1 O as neighbours. Its own record lists a doubt.", "r²SCAN+rVV10": 3.55, "HSE06-D3(BJ)": 2.86, "rev-vdW-DF2": 2.69, "ωB97M-V": 3.65}, {"member": "CH₃", "note": "[surface] + 2 CH₄ → [vacancy] + HfF₂(CH₃)₂ + 2 HF. It starts from a rebuilt surface, 0.24 eV below the prepared one in r²SCAN+rVV10, in which the Hf atom has moved 2.1 Å and has 6 F and 1 O as neighbours. Its own record lists a doubt.", "r²SCAN+rVV10": 7.89, "HSE06-D3(BJ)": 7.09, "rev-vdW-DF2": 6.82, "ωB97M-V": 7.84}, {"member": "Cl", "note": "[surface] + 2 HCl → [vacancy] + HfF₂Cl₂ + 2 HF. It starts from a rebuilt surface, 0.24 eV below the prepared one in r²SCAN+rVV10, in which the Hf atom has moved 2.1 Å and has 6 F and 1 O as neighbours. Its own record lists a doubt.", "r²SCAN+rVV10": 3.56, "HSE06-D3(BJ)": 2.89, "rev-vdW-DF2": 2.67, "ωB97M-V": 3.65}, {"member": "C₂H₅", "note": "[surface] + 2 C₂H₆ → [vacancy] + HfF₂(C₂H₅)₂ + 2 HF. It starts from a rebuilt surface, 0.24 eV below the prepared one in r²SCAN+rVV10, in which the Hf atom has moved 2.1 Å and has 6 F and 1 O as neighbours. Its own record lists a doubt.", "r²SCAN+rVV10": 8.05, "HSE06-D3(BJ)": 7.27, "rev-vdW-DF2": 6.97, "ωB97M-V": 8.03}, {"member": "H", "note": "[surface] + 2 H₂ → [vacancy] + HfH₂F₂ + 2 HF. It starts from a rebuilt surface, 0.24 eV below the prepared one in r²SCAN+rVV10, in which the Hf atom has moved 2.1 Å and has 6 F and 1 O as neighbours. Its own record lists a doubt.", "r²SCAN+rVV10": 7.7, "HSE06-D3(BJ)": 6.75, "rev-vdW-DF2": 6.63, "ωB97M-V": 7.48}, {"member": "HCOO", "note": "[surface] + 2 HCOOH → [vacancy] + HfF₂(HCOO)₂ + 2 HF. It starts from a rebuilt surface, 0.24 eV below the prepared one in r²SCAN+rVV10, in which the Hf atom has moved 2.1 Å and has 6 F and 1 O as neighbours. Its own record lists a doubt.", "r²SCAN+rVV10": 3.48, "HSE06-D3(BJ)": 2.98, "rev-vdW-DF2": 2.7, "RPBE": 1.0, "ωB97M-V": 3.51}, {"member": "I", "note": "[surface] + 2 HI → [vacancy] + HfF₂I₂ + 2 HF. It starts from a rebuilt surface, 0.24 eV below the prepared one in r²SCAN+rVV10, in which the Hf atom has moved 2.1 Å and has 6 F and 1 O as neighbours. Its own record lists a doubt.", "r²SCAN+rVV10": 3.83, "HSE06-D3(BJ)": 3.09, "rev-vdW-DF2": 2.98, "ωB97M-V": 3.95}, {"member": "NMe₂", "note": "[surface] + 2 HNMe₂ → [vacancy] + HfF₂(NMe₂)₂ + 2 HF. It starts from a rebuilt surface, 0.24 eV below the prepared one in r²SCAN+rVV10, in which the Hf atom has moved 2.1 Å and has 6 F and 1 O as neighbours. Its own record lists a doubt.", "r²SCAN+rVV10": 5.45, "HSE06-D3(BJ)": 4.78, "rev-vdW-DF2": 4.41, "ωB97M-V": 5.53}, {"member": "acac", "note": "[surface] + 2 Hacac → [vacancy] + HfF₂(acac)₂ + 2 HF. It starts from a rebuilt surface, 0.24 eV below the prepared one in r²SCAN+rVV10, in which the Hf atom has moved 2.1 Å and has 6 F and 1 O as neighbours. Its own record lists a doubt.", "r²SCAN+rVV10": 2.61, "HSE06-D3(BJ)": 2.09, "rev-vdW-DF2": 1.9, "RPBE": 0.4, "ωB97M-V": 2.53}, {"member": "hfac", "note": "[surface] + 2 Hhfac → [vacancy] + HfF₂(hfac)₂ + 2 HF. It starts from a rebuilt surface, 0.24 eV below the prepared one in r²SCAN+rVV10, in which the Hf atom has moved 2.1 Å and has 6 F and 1 O as neighbours. Its own record lists a doubt.", "r²SCAN+rVV10": 2.66, "HSE06-D3(BJ)": 2.2, "rev-vdW-DF2": 1.96}]}]}